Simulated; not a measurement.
{"title": "Selective deposition: the packing of a layer of nPrCOOH [butanoic acid] on bare Cu(111)", "series": [{"series": "Selective deposition: a layer of nPrCOOH [butanoic acid] on each surface", "what_changes": "the surface"}, {"series": "Selective deposition: a layer of each inhibitor on bare Cu(111)", "what_changes": "the inhibitor"}], "layer": "a layer of C₄H₇O₂ from nPrCOOH, held by O–Cu bonds", "equation": "nPrCOOH → C₄H₇O₂* + ½ H₂", "notation": "A star marks what is bound to the surface.", "method": {"slab": "The slab was cut from the bulk crystal, with 4 atomic layers. The lowest 2 are held at the bulk's places. Its pattern was then repeated in a wider cell. For this record DFT relaxed all but the 54 held atoms of the slab's 108 (Cu₁₀₈), in a periodic cell of 13.08 by 13.08 Å at 120° (1.48 nm²) that is 25 Å high.", "dft": "Plane-wave PAW DFT, with a cutoff of 540 eV (around which the plane waves fade out), a 2×2 mesh of k-points shifted from Γ by 0.5 and 0.5 of a step, Gaussian smearing of 0.2 eV and a dipole correction. Each gas is one molecule in a box, at the same cutoff. Structures were converged on r²SCAN+rVV10's own forces, nearly always to 0.04 eV/Å, and to 0.1 unless a doubt says otherwise, by our optimiser, in which a learned potential only chooses the next point. Each energy is then a single point with a search for lower electronic states, magnetic ones included. The values in optB88-vdW, rev-vdW-DF2 and RPBE are such single points on r²SCAN+rVV10's structures, and not those methods' own minima or saddles. RPBE has no dispersion term, so can put a state that dispersion binds, as it does a large adsorbed molecule, far too high.", "form": "Its form is the product of a first reaction on the clean face: scission of its O–H bond. Our rule on r²SCAN+rVV10's rates picked it as the likeliest to last, of the forms that were calculated. The hydrogen that it leaves on the face is taken to go as H₂, with no barrier calculated. The fragment may well go on to lose more, which this layer leaves out.", "search": "Molecules were added one at a time, from 981 starts in all, which the potential PET-MAD (PET-MAD-S 1.6, learned from r²SCAN without spin), with D3(BJ) added, relaxed and ranked. The molecules could change their sites, and evenly spaced starts were tried too. The best were also annealed from 450 K with a second learned potential. At each listed coverage DFT took a few steps from the best few of each search, and relaxed the lowest. A lower packing may exist.", "lower_forms": "In r²SCAN+rVV10, the search for a precursor's reactions on this layer found the layer with a hole 0.10 eV lower. DFT relaxed each such form, in which molecules or protons have moved. The energies below are the lowest forms', but the structures, their other properties and the run times are the first search's. RPBE wasn't run on all those forms, so some energies lack it."}, "known_errors": ["This method's transition states missed our check against measurements: r²SCAN+rVV10 put 18 of 19, mostly of small molecules on silicon and metals, lower against the gas than experiments do, and was off by 0.38 eV on average (76% of their mean size, or 3.7 decades in a rate at 250 °C), and rev-vdW-DF2 by 0.30 eV (59%). A second check judged r²SCAN+rVV10's mean errors by pass marks that we fixed beforehand. Its measurements are mostly of small molecules, and its desorptions mostly of weakly bound ones, near 200 K. The 55 free-energy barriers to desorption from metals were 22% off, mostly too high, which passes, but is no better than guessing one value for all (rev-vdW-DF2 was 30% off, mostly too low, and misses). Without Au and Ag r²SCAN+rVV10's error is 32%, which would miss. The 31 on bare oxides and graphite were 18% off, which passes (rev-vdW-DF2 was 29% off, and misses). The 20 prefactors of desorption were 1.5 decades off, mostly too high, which only just passes, but is no better than guessing one value for all. The 16 free-energy barriers to a first reaction on metals were 26% off, mostly too low, which misses (rev-vdW-DF2 was 26% off, mostly too low, and misses). The 14 free-energy barriers to a layer's decomposition on metals were 51% off, mostly too high, which misses, and is no better than guessing one value for all (rev-vdW-DF2 was 50% off, and misses). The worst was four times too high, in a perfect layer that left its fragments no free site, and 3 more layers gave no value. The 10 chances that a precursor reacts at a collision were 4.2 decades off, too high in 8, which misses, and is no better than guessing one value for all (rev-vdW-DF2 was 4.0 decades off, too high in 8, and misses). About half of those references are our estimates from the dose that saturates a face, whereas the calculation is for its best site. The 12 chances that H₂ or CH₄ reacts at a collision with a metal were 1.6 decades off, too high in 12, which passes (rev-vdW-DF2 was 1.0 decades off, too high in 10, and passes). The 43 full layers' densities were 27% off, which misses. On metals the outcome was right for 42 of 43 molecules that react on heating, and 18 of 27 that leave whole, which misses. Another 5 of its slowest cases hadn't ended. No rate was checked for a precursor of Mo, Ru or Hf, on a native oxide, or for any precursor on a layer.", "Of 30 random early layers that were searched again, twice as hard and from another seed, 28 (nine on conductors) were compared in r²SCAN+rVV10, as the other two had since been given another form. The full layer's count changed in 10 (36%), by one molecule in seven and by two in three, so its density is rough. At the same coverage the mean energy of adding moved by 0.05 eV on average (4% of its mean size), either way. The first molecule's moved by over 0.1 eV in five, and by 0.69 eV (32%) at most.", "Every molecule takes one form, that of the first on the clean face, and counts only if it lies about as close to the face as that. Later reactions, such as further bonds to the face or cross-links, are left out, as are the barriers to adding each molecule. The cell holds a whole number of molecules, so the density comes in steps of 0.67 per nm². A real layer has disorder and gaps that so small a cell can't show.", "Energies are electronic ones, extrapolated to no smearing, with no zero-point, thermal or entropy terms and no spin–orbit coupling. They hold for this slab and coverage, and the slab's size wasn't varied for this case.", "These are calculated steps on ideal slabs, and no forecast of whether or where a film grows, even where the methods agree. A rule that we built on such steps called 22 of 50 published cases of selective deposition rightly (44%), where always saying “no selectivity” gets 25."], "coverages": {"about": "An energy of adding is the equation's, for each molecule that was added since the row before, and is negative where that is favourable. Heights are those of each molecule's top atom above the clean face's four highest heavy atoms. The hidden share and the widest opening (a circle's diameter) are of the molecules' van der Waals spheres, seen from straight above. The spacing is the mean distance to the nearest molecule's foot. Charges are Bader's, for each molecule's largest fragment. All but the energies are r²SCAN+rVV10's.", "in_order": [{"molecules": 0, "per_nm2": 0.0, "dipole_e_Å": 0.01, "work_function_eV": 4.95}, {"molecules": 1, "per_nm2": 0.7, "energy_of_adding_eV": {"r²SCAN+rVV10": -0.94, "rev-vdW-DF2": -0.63, "optB88-vdW": -0.78, "RPBE": 0.32}, "bonds_to_the_face": {"O–Cu": {"for_each_molecule": 2.0, "mean_Å": 1.96}}, "heights_Å": [5.3], "spacing_Å": 13.1, "hidden_share": 0.19, "widest_opening_Å": 9.1, "charge_e": -0.66, "dipole_e_Å": 0.34, "work_function_eV": 4.56}, {"molecules": 2, "per_nm2": 1.3, "bonds_to_the_face": {"O–Cu": {"for_each_molecule": 2.0, "mean_Å": 1.96}}, "heights_Å": [5.4, 5.6], "spacing_Å": 3.2, "hidden_share": 0.36, "widest_opening_Å": 7.3, "charge_e": -0.66, "dipole_e_Å": 0.51, "work_function_eV": 4.33}, {"molecules": 3, "per_nm2": 2.0, "bonds_to_the_face": {"O–Cu": {"for_each_molecule": 2.3, "mean_Å": 2.02}}, "heights_Å": [5.3, 5.4, 5.4], "spacing_Å": 4.0, "hidden_share": 0.55, "widest_opening_Å": 6.5, "charge_e": -0.67, "dipole_e_Å": 0.77, "work_function_eV": 4.04}, {"molecules": 4, "per_nm2": 2.7, "bonds_to_the_face": {"O–Cu": {"for_each_molecule": 2.2, "mean_Å": 2.01}}, "heights_Å": [5.1, 5.2, 5.3, 5.4], "spacing_Å": 3.3, "hidden_share": 0.73, "widest_opening_Å": 3.9, "charge_e": -0.66, "dipole_e_Å": 0.88, "work_function_eV": 3.89}, {"molecules": 5, "per_nm2": 3.4, "bonds_to_the_face": {"O–Cu": {"for_each_molecule": 2.0, "mean_Å": 1.97}}, "heights_Å": [5.0, 5.0, 5.4, 5.4, 5.9], "spacing_Å": 3.5, "hidden_share": 0.88, "widest_opening_Å": 2.1, "charge_e": -0.66, "dipole_e_Å": 0.89, "work_function_eV": 3.88}, {"molecules": 6, "per_nm2": 4.0, "bonds_to_the_face": {"O–Cu": {"for_each_molecule": 2.3, "mean_Å": 2.02}}, "heights_Å": [4.8, 5.2, 5.5, 5.5, 5.6, 6.4], "spacing_Å": 4.0, "hidden_share": 0.94, "widest_opening_Å": 1.9, "charge_e": -0.65, "dipole_e_Å": 1.0, "work_function_eV": 3.74}, {"molecules": 7, "per_nm2": 4.7, "bonds_to_the_face": {"O–Cu": {"for_each_molecule": 2.0, "mean_Å": 1.98}}, "heights_Å": [5.3, 6.4, 6.5, 6.6, 6.8, 6.8, 6.9], "spacing_Å": 4.3, "hidden_share": 0.96, "widest_opening_Å": 1.1, "charge_e": -0.65, "dipole_e_Å": 0.89, "work_function_eV": 3.85}, {"molecules": 8, "per_nm2": 5.4, "bonds_to_the_face": {"O–Cu": {"for_each_molecule": 2.5, "mean_Å": 2.05}}, "heights_Å": [6.3, 6.5, 6.5, 6.6, 6.7, 6.8, 7.0, 7.0], "spacing_Å": 3.9, "hidden_share": 0.98, "widest_opening_Å": 0.7, "charge_e": -0.66, "dipole_e_Å": 1.09, "work_function_eV": 3.61}, {"molecules": 9, "per_nm2": 6.1, "is": "the full layer", "bonds_to_the_face": {"O–Cu": {"for_each_molecule": 2.4, "mean_Å": 2.04}}, "heights_Å": [6.3, 6.4, 6.5, 6.7, 6.7, 6.7, 7.1, 7.1, 7.2], "spacing_Å": 3.7, "hidden_share": 1.0, "widest_opening_Å": 0.2, "charge_e": -0.65, "dipole_e_Å": 1.13, "work_function_eV": 3.56}, {"molecules": 10, "per_nm2": 6.7, "is": "one more than the full layer", "bonds_to_the_face": {"O–Cu": {"for_each_molecule": 2.8, "mean_Å": 2.07}}, "heights_Å": [6.8, 6.9, 7.0, 7.1, 7.2, 7.2, 7.2, 7.2, 7.2, 7.3], "spacing_Å": 3.5, "hidden_share": 1.0, "widest_opening_Å": 0.3, "charge_e": -0.65, "dipole_e_Å": 1.28, "work_function_eV": 3.37}]}, "full_layer": {"criterion": "By our own criterion the layer is full once further molecules would each gain over 0.6 eV less than the first, on average. That is, roughly and within bounds of our own, how much more weakly a molecule could bind and still be taken up and stay at 200 °C.", "molecules": 9, "per_nm2": 6.1, "count_by_each_method_among_the_listed_coverages": {"r²SCAN+rVV10": 9, "rev-vdW-DF2": 8, "optB88-vdW": 8, "RPBE": 7}}, "values": [{"quantity": "the energy of adding the first molecule", "eV": {"r²SCAN+rVV10": -0.94, "rev-vdW-DF2": -0.63, "optB88-vdW": -0.78, "RPBE": 0.32}, "agreement": "The slab's 3 methods with dispersion agree on the sign, and span 0.31 eV, or 33% of r²SCAN+rVV10's value. RPBE, without dispersion, has the opposite sign to r²SCAN+rVV10."}, {"quantity": "the mean energy of adding a molecule, up to the full layer", "eV": {"r²SCAN+rVV10": -0.99, "rev-vdW-DF2": -0.64, "optB88-vdW": -0.87, "RPBE": 0.77}, "agreement": "The slab's 3 methods with dispersion agree on the sign, and span 0.35 eV, or 35% of r²SCAN+rVV10's value. RPBE, without dispersion, has the opposite sign to r²SCAN+rVV10."}], "notes": ["On a 3×3 mesh of k-points, r²SCAN+rVV10 moves the first molecule's energy by +0.00 eV (0%).", "On a 3×3 mesh of k-points, r²SCAN+rVV10 moves the full layer's mean energy by +0.00 eV (0%)."], "structure": {"about": "The full layer as r²SCAN+rVV10 relaxed it, in Å, without the hydrogens on carbon. The vacuum lies along +z.", "cell_in_the_plane": [[13.08, 0.0], [-6.54, 11.33]], "molecules": ["C 8.24 9.82 18.31; C 7.85 10.00 16.85; C 7.55 8.68 16.18; C 7.17 8.77 14.72; O 7.03 9.91 14.19; O 7.03 7.67 14.12", "C 5.35 12.56 18.01; C 5.27 12.86 16.52; C 6.61 13.30 15.94; C 6.49 13.74 14.52; O 5.96 12.89 13.71; O 6.92 14.85 14.15", "C 7.88 0.79 18.66; C 7.41 0.75 17.22; C 8.54 1.05 16.26; C 8.29 0.98 14.76; O 9.19 1.56 14.07; O 7.30 0.37 14.29", "C 11.51 4.95 18.16; C 11.51 5.10 16.65; C 10.10 5.03 16.08; C 10.10 5.22 14.59; O 10.57 4.27 13.87; O 9.68 6.30 14.13", "C 12.70 8.68 17.94; C 12.57 8.72 16.42; C 11.11 8.71 16.01; C 10.87 8.85 14.54; O 9.72 9.05 14.12; O 11.89 8.73 13.76", "C 3.02 5.23 18.37; C 3.15 5.44 16.87; C 1.79 5.55 16.21; C 1.82 5.71 14.71; O 2.78 5.16 14.11; O 0.88 6.35 14.16", "C 7.11 5.49 18.23; C 6.71 5.49 16.77; C 6.50 4.09 16.22; C 6.38 4.09 14.72; O 7.37 4.58 14.09; O 5.34 3.62 14.19", "C 3.64 8.89 18.52; C 3.06 8.93 17.11; C 4.17 8.95 16.07; C 3.66 8.95 14.65; O 3.16 10.01 14.19; O 3.78 7.86 13.99", "C 4.04 1.73 18.45; C 3.30 1.74 17.12; C 4.15 1.17 16.00; C 3.62 1.27 14.60; O 2.81 2.15 14.26; O 4.14 0.43 13.77"], "atoms_of_the_face_that_they_are_bonded_to": "Cu -1.48 5.01 12.13; Cu -1.46 2.45 12.05; Cu 0.68 3.78 12.17; Cu 2.91 5.02 12.18; Cu 0.72 1.20 12.07; Cu 2.84 2.50 12.22; Cu 5.08 3.72 12.21; Cu 7.27 4.98 12.16; Cu -5.88 10.06 12.20; Cu 2.90 -0.02 12.11; Cu 5.09 1.21 12.10; Cu 9.47 3.75 12.13; Cu -3.67 8.84 12.15; Cu -1.41 10.01 12.07; Cu 7.25 0.00 12.28; Cu 9.42 1.27 12.15; Cu -3.65 6.33 12.15; Cu -1.45 7.52 12.08; Cu 2.89 10.07 12.20; Cu 0.71 6.32 12.19; Cu 2.94 7.55 12.17; Cu 7.21 7.52 12.17"}, "run_times": ["search for a layer's packing with the learned potential PET-MAD and D3(BJ), 10 runs (121 to 238 atoms): 444 to 1,491 s each on 32 vCPUs (AMD EPYC).", "r²SCAN+rVV10 relaxation, with the learned potential PET-MAD choosing the steps, 3 runs (108 to 212 atoms): 103 to 1,092 s each on 16 vCPUs (AMD EPYC, Intel Xeon).", "r²SCAN+rVV10 single point, with a search for lower electronic states, 13 runs (108 to 238 atoms): 666 to 3,996 s each on 16 vCPUs (AMD EPYC, Intel Xeon).", "anneals by molecular dynamics, and relaxations with a learned potential, and not DFT, 10 runs (121 to 238 atoms): 143 to 213 s each on one shared H100.", "r²SCAN+rVV10 start of a relaxation, with the learned potential PET-MAD choosing the steps, 50 runs (121 to 238 atoms): 144 to 802 s each on 16 vCPUs (AMD EPYC, Intel Xeon).", "r²SCAN+rVV10 relaxation of a molecule in the DFT code, with the learned potential PET-MAD choosing the steps, 2 runs (2 to 14 atoms): 11 to 38 s each on 8 vCPUs (AMD EPYC, Intel Xeon).", "r²SCAN+rVV10 single point of a molecule in the DFT code, with a search for lower electronic states, 2 runs (2 to 14 atoms): 20 to 39 s each on 8 vCPUs (AMD EPYC, Intel Xeon).", "search for a layer's weakest molecule with the learned potential PET-MAD and D3(BJ) (225 atoms): 138 s on 16 vCPUs (Intel Xeon).", "rev-vdW-DF2 single point, with a search for lower electronic states, 12 runs (108 to 238 atoms): 419 to 1,996 s each on 16 vCPUs (AMD EPYC, Intel Xeon).", "optB88-vdW single point, with a search for lower electronic states, 12 runs (108 to 238 atoms): 460 to 1,939 s each on 16 vCPUs (AMD EPYC, Intel Xeon).", "RPBE single point, with a search for lower electronic states, 12 runs (108 to 238 atoms): 511 to 1,853 s each on 16 vCPUs (AMD EPYC, Intel Xeon).", "rev-vdW-DF2 single point of a molecule in the DFT code, with a search for lower electronic states, 2 runs (2 to 14 atoms): 18 to 67 s each on 8 vCPUs (AMD EPYC, Intel Xeon).", "optB88-vdW single point of a molecule in the DFT code, with a search for lower electronic states, 2 runs (2 to 14 atoms): 16 to 69 s each on 8 vCPUs (AMD EPYC, Intel Xeon).", "RPBE single point of a molecule in the DFT code, with a search for lower electronic states, 2 runs (2 to 14 atoms): 9 to 42 s each on 8 vCPUs (AMD EPYC, Intel Xeon).", "r²SCAN+rVV10 single point, with a search for lower electronic states, 3 runs (108 to 225 atoms): 665 to 909 s each on 32 vCPUs (AMD EPYC)."]}